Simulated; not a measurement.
{"formula": "ScSnMoO6", "space_group": "P4_2nm", "property": "relaxed structure and formation energy", "method": {"name": "r²SCAN+U (U = 2.7 eV on Mo)", "program": "dft", "known_error": "On oxides and halides with a U in our tests, it missed measured formation enthalpies by 0.03 eV per atom and volumes by 1% on average. Its competing phases and elements may have used any of our builds. Put on one zero, their energies agreed within 0.13 meV per atom in nine of ten, but about one magnetic run in fifty ended in another state."}, "notes": ["A learned potential took the relaxation's first steps, and DFT finished it. No distortion of lower symmetry was looked for, except any that an order of spins or orbitals brings, so the crystal may be unstable against one.", "The values with spin–orbit coupling rest on a further run, with no atom moved and the spins started along c. All the others leave it out.", "The hull is built from a list of measured and predicted phases of these elements, in the same method. Most of those were relaxed by a learned potential and then loosely by DFT, which in a few left the potential's cell as it was.", "The energies of the metals with a U, and of O₂, F₂ and Cl₂, each have a shift that is fitted to measured formation enthalpies.", "A label such as O1 counts that element's sites, in the structure's order.", "Our list of phases has no other structure of this formula, so none was compared.", "The gap in r²SCAN+U may be too narrow, but a U on Mo or W can also open a gap in a crystal that is really a metal.", "r²SCAN+U can choose the wrong magnetic order, or give one to a crystal that really has none.", "A U can give moments to a compound with one d electron that really has none, as it does the metal SrVO₃, and VO₂, whose ions really pair."], "caution": "Some of these results are doubtful; see the notes after them.", "values": {"formation_energy_eV_per_atom": -2.51, "energy_above_hull_meV_per_atom": 28, "band_gap_eV": 2.0, "gap_is_direct": false, "least_direct_gap_eV": 2.06, "density_g_per_cm3": 5.57, "volume_Å3_per_atom": 11.78, "magnetic_order": "antiferromagnetic", "kind_of_order_is_decided_in_this_method": true, "net_moment_μB_per_formula_unit": 0.0, "formation_energy_with_spin_orbit_eV_per_atom": -2.507, "band_gap_with_spin_orbit_eV": 1.97, "dimensions_of_bonding": 3, "is_polar": true, "nearest_neighbours_Å": {"Mo–O": 1.93, "Sn–O": 2.04, "Sc–O": 2.07}, "neighbours": {"Sc": "6 O (4 at 2.07 and 2 at 2.18 Å) [ScO₆ octahedron, angles 77 to 101°]", "Sn": "6 O (2 at 2.04, 2 at 2.08 and 2 at 2.09 Å) [SnO₆ octahedron, angles 75 to 100°]", "Mo": "6 O (2 at 1.93, 2 at 1.98 and 2 at 2.02 Å) [MoO₆ octahedron, angles 79 to 101°]", "O1": "1 Mo at 1.98 Å, 1 Sc at 2.07 Å and 1 Sn at 2.08 Å", "O2": "1 Mo at 2.02 Å, 1 Sn at 2.04 Å and 1 Sc at 2.07 Å", "O3": "1 Mo at 1.93 Å, 1 Sn at 2.09 Å and 1 Sc at 2.18 Å"}, "shortest_distances_of_other_pairs_Å": {"Sc–Mo": 3.16, "Sn–Mo": 3.18, "Sc–Sn": 3.22}, "lowest_mixture_of_other_formulas": [{"formula": "SnO2", "space_group": "P4_2/mnm", "share_of_atoms": 0.333, "formation_energy_eV_per_atom": -1.968, "structure_is_from": "the Materials Project"}, {"formula": "Sc2Mo3O12", "space_group": "Pbcn", "share_of_atoms": 0.315, "formation_energy_eV_per_atom": -2.571, "structure_is_from": "the Materials Project"}, {"formula": "Sc2O3", "space_group": "Ia-3", "share_of_atoms": 0.185, "formation_energy_eV_per_atom": -3.946, "structure_is_from": "the Materials Project"}, {"formula": "MoO2", "space_group": "P4_2/mnm", "share_of_atoms": 0.167, "formation_energy_eV_per_atom": -2.052, "structure_is_from": "the Materials Project"}], "energy_above_that_mixture_meV_per_atom": 28}, "structure": {"cell": {"a": 4.71, "c": 9.556}, "sites": [["Sc", "2a", 0, 0, 0], ["Sn", "2a", 0, 0, 0.3368], ["Mo", "2a", 0, 0, 0.6691], ["O", "4c", 0.1894, 0.1894, 0.5093], ["O", "4c", 0.1943, 0.1943, 0.8312], ["O", "4c", 0.2106, 0.2106, 0.1744]], "relaxed_in": "r²SCAN+U (U = 2.7 eV on Mo)", "before_relaxation": {"source": "a calculated one from the Alexandria database", "space_group": "P4_2nm", "cell": {"a": 4.778, "c": 9.659}, "sites": [["Sc", "2a", 0, 0, 0], ["Sn", "2a", 0, 0, 0.3365], ["Mo", "2a", 0, 0, 0.6692], ["O", "4c", 0.1903, 0.1903, 0.5089], ["O", "4c", 0.1934, 0.1934, 0.8315], ["O", "4c", 0.2086, 0.2086, 0.1729]]}}, "notes_on_the_results": {"notes": ["Through its 6 O, Sc shares edges with 1 Sn and 1 Mo, and corners with 4 Sn and 4 Mo. Through its 6 O, Sn shares edges with 1 Sc and 1 Mo, and corners with 4 Sc and 4 Mo. Through its 6 O, Mo shares edges with 1 Sc and 1 Sn, and corners with 4 Sc and 4 Sn.", "The formation energy is relative to hcp Sc (ferromagnetic in r²SCAN, unlike the real metal; the moments lower that metal by about 40 meV per Sc atom), grey Sn, Mo's fitted energy and O₂'s fitted energy.", "Occupations of the d shells' natural orbitals, out of 1 for each spin, with U = 2.7 eV on Mo: Mo, majority 0.97, 0.40, 0.38, 0.34, 0.33 and minority 0.38, 0.37, 0.29, 0.28, 0.16.", "The electrons with a U may settle in several states, and this is the lowest that a search found in this cell.", "The band gap is indirect, from R to M. The least direct gap lies at R."]}, "run_times": {"relaxation_and_ground_state": ["The learned potential PET-MAD, first guess at the structure, which DFT may not use (18 atoms): 11 s on 4 vCPUs (AMD EPYC).", "r²SCAN+U single point, 11 runs: from 12 s (18 atoms, 75 k-points, light settings) to 47 s (36 atoms, 32 k-points, spin-polarised, light settings) on 4 vCPUs (AMD EPYC), summing to 4.4 min.", "r²SCAN+U single point, 4 runs (spin-polarised): from 17 s (18 atoms, 192 k-points) to 27 s (36 atoms, 32 k-points, light settings) on 16 vCPUs (AMD EPYC), summing to 87 s.", "r²SCAN+U search for the lowest filling of the orbitals, 2 runs (18 atoms, 18 k-points, spin-polarised, light settings): 17 s to 1.9 min each on 4 vCPUs (AMD EPYC).", "r²SCAN+U relaxation (18 atoms, 75 k-points, spin-polarised, 6 steps): 14 s on 16 vCPUs (AMD EPYC).", "r²SCAN+U single point with band energies, 2 runs (18 atoms, 192 k-points, spin-polarised): 29 s (bands at 27 k-points) and 39 s (bands at 87 k-points) on 16 vCPUs (AMD EPYC).", "r²SCAN+U single point with band energies (18 atoms, 32 k-points, bands at 15 k-points, spin-polarised): 28 s on 4 vCPUs (AMD EPYC).", "r²SCAN+U+SOC single point with band energies (18 atoms, 32 k-points, bands at 15 k-points): 39 s on 16 vCPUs (AMD EPYC).", "Together these used 85 vCPU-minutes."]}}